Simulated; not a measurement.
{"formula": "K5H3Cl2", "space_group": "C2/m", "property": "spin–orbit splittings at the band edges", "method": {"name": "r²SCAN with spin–orbit coupling", "program": "dft", "known_error": "In our tests on 11 semiconductors with no atom heavier than tellurium, r²SCAN's split-off energies were typically 5% under the measured ones (in Carrier and Wei, arXiv:cond-mat/0403409), while its gaps are usually too narrow, and its spin splittings have had only one test against measurement (Sakano et al., arXiv:1205.3005)."}, "notes": ["The bands, and so the gap, were made self-consistent with spin–orbit coupling, with no atom moved.", "The crystal has an inversion, which with time reversal keeps every level twofold, so no band's spins are split.", "Coordinates of k are in the reciprocal axes of the conventional cell.", "The remaining notes are on the crystal's structure and ground state.", "The gap in r²SCAN+rVV10 is typically 20 to 30% too narrow, by our tests."], "values": {"r²SCAN_gap_without_the_coupling_eV": 3.94, "r²SCAN_gap_with_the_coupling_eV": 3.94, "valence_top_at": "near k = (0, 0.4, 0)", "conduction_bottom_at": "zone-boundary point k = (1, 0, −0.5)", "valence_spin_splitting_meV": 0, "valence_spin_splitting_coefficient_α_eV_Å": 0, "conduction_spin_splitting_meV": 0, "conduction_spin_splitting_coefficient_α_eV_Å": 0}, "structure": {"cell": {"a": 14.503, "b": 4.13, "c": 10.442, "beta": 125.22}, "sites": [["K", "2a", 0, 0, 0], ["K", "4i", 0.0875, 0, 0.4093], ["K", "4i", 0.3038, 0, 0.1864], ["H", "2d", 0, 0.5, 0.5], ["H", "4i", 0.1137, 0, 0.876], ["Cl", "4i", 0.3263, 0, 0.7323]], "relaxed_in": "r²SCAN+rVV10", "starting_structure": "a calculated one from the Alexandria database"}, "ground_state": {"method": "r²SCAN+rVV10", "program": "dft", "energy_above_hull_meV_per_atom": 21, "magnetic_order": "none"}, "notes_on_the_results": {"notes": ["Without the coupling, neither edge is a threefold level that lies clear of the other bands, so no split-off energy is given."]}, "run_times": {"this_property": ["r²SCAN single point, 2 runs (10 atoms): 5 s (40 k-points) and 10 s (180 k-points) on 4 vCPUs (Intel Xeon).", "r²SCAN single point with band energies (10 atoms, 40 k-points, bands at 87 k-points): 13 s on 16 vCPUs (Intel Xeon).", "r²SCAN single point with band energies, 2 runs (10 atoms, 40 k-points): 8 s (bands at 22 k-points) and 11 s (bands at 40 k-points) on 4 vCPUs (Intel Xeon).", "r²SCAN+SOC single point with band energies (10 atoms, 40 k-points, with a search for the band edges over many further k-points): 12 s on 16 vCPUs (Intel Xeon).", "Together these used 8.9 vCPU-minutes."]}}